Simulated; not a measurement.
{"formula": "K4Ni(N3)6·2H2O", "space_group": "P-1", "property": "electric field gradients and quadrupole couplings", "method": {"name": "r²SCAN", "program": "our DFT code", "known_error": "In our tests on 74 crystals, none a known magnet or with a U, 83 quadrupole couplings lay typically 10% from the measured ones, but small ones can be far off, and in four salts with nearly degenerate d orbitals Fe's Mössbauer splittings were mostly 1.6 to 3 times too large."}, "notes": ["The gradients are for atoms at rest. Vzz is the tensor's principal value of largest size. A coupling is the size of eQVzz/h, for the isotope's tabulated quadrupole moment Q (Stone, IAEA, INDC(NDS)-0833, 2021). A site's number counts its element's sites in the structure's order.", "The gradient at Ni is less sure than the known error says. In our repeats of gradients over 0.3 × 10²¹ V/m² that passed our other checks, our DFT code's and VASP's sizes differed by over a quarter at 17 of 48 sites of Ni and 12 of 44 of Ir, against 4% of all others.", "The gradients are those of the magnetic state, whose order, uneven filling of the orbitals or slight distortion can give a site a gradient or an asymmetry that the structure's symmetry forbids. Where it makes a site's atoms differ, the largest is given. An NQR line leaves out the hyperfine field of that order, which would split it.", "Our tests had no ²H, and no ¹⁴N in a molecule. Where water or a CH₃, NH₃ or NH₄ group turns, a measured coupling is an average, and can be far smaller.", "The remaining notes are on the crystal's structure and ground state.", "r²SCAN makes azides too stable beside N₂. So an azide can seem stable though the real one would release energy by giving off N₂.", "r²SCAN can choose the wrong magnetic order, or give one to a crystal that really has none."], "caution": "Some of these results are doubtful; see the notes after them.", "structure": {"cell": {"a": 6.457, "b": 11.038, "c": 11.203, "alpha": 79.82, "beta": 89.09, "gamma": 83.57}, "sites": [["K", "2i", 0.1618, 0.01, 0.364], ["K", "2i", 0.2167, 0.9886, 0.8694], ["K", "2i", 0.2304, 0.5929, 0.0684], ["K", "2i", 0.2631, 0.4138, 0.429], ["Ni", "2i", 0.265, 0.4954, 0.7473], ["O", "2i", 0.2312, 0.9965, 0.1182], ["O", "2i", 0.2632, 0.0014, 0.6088], ["N", "2i", 0.0078, 0.6916, 0.8217], ["N", "2i", 0.0125, 0.4032, 0.2105], ["N", "2i", 0.0297, 0.7833, 0.8547], ["N", "2i", 0.0306, 0.2995, 0.7217], ["N", "2i", 0.019, 0.7903, 0.22], ["N", "2i", 0.0463, 0.7855, 0.5313], ["N", "2i", 0.0791, 0.3922, 0.6627], ["N", "2i", 0.1687, 0.6993, 0.5556], ["N", "2i", 0.2452, 0.3793, 0.9217], ["N", "2i", 0.2921, 0.6103, 0.5797], ["N", "2i", 0.3462, 0.2828, 0.9469], ["N", "2i", 0.4489, 0.1872, 0.9726], ["N", "2i", 0.4496, 0.6071, 0.8297], ["N", "2i", 0.4581, 0.2032, 0.276], ["N", "2i", 0.464, 0.6174, 0.2868], ["N", "2i", 0.4795, 0.7138, 0.3161], ["N", "2i", 0.4942, 0.703, 0.7764], ["N", "2i", 0.4924, 0.8088, 0.3454], ["H", "2i", 0.3061, 0.0673, 0.0869], ["H", "2i", 0.3356, 0.073, 0.6141], ["H", "2i", 0.3293, 0.9228, 0.1218], ["H", "2i", 0.3612, 0.9285, 0.6376]], "relaxed_in": "r²SCAN", "starting_structure": "a calculated one from the Materials Cloud three-dimensional crystals database, as copied in the data set Massive Atomic Diversity"}, "values": {"sites": {"K1": {"Vzz_1e21_V_per_m2": -1.34, "asymmetry": 0.66, "isotope": "39K", "quadrupole_coupling_size_MHz": 1.96, "highest_NQR_line_MHz": 1.05}, "K2": {"Vzz_1e21_V_per_m2": 1.23, "asymmetry": 0.69, "isotope": "39K", "quadrupole_coupling_size_MHz": 1.8, "highest_NQR_line_MHz": 0.969}, "K3": {"Vzz_1e21_V_per_m2": -0.61, "asymmetry": 0.81, "isotope": "39K", "quadrupole_coupling_size_MHz": 0.886, "highest_NQR_line_MHz": 0.489}, "K4": {"Vzz_1e21_V_per_m2": -0.61, "asymmetry": 0.47, "isotope": "39K", "quadrupole_coupling_size_MHz": 0.885, "highest_NQR_line_MHz": 0.458}, "Ni": {"Vzz_1e21_V_per_m2": 0.86, "asymmetry": 0.84, "isotope": "61Ni", "quadrupole_coupling_size_MHz": 3.36, "highest_NQR_line_MHz": 1.87}, "O1": {"Vzz_1e21_V_per_m2": -14.3, "asymmetry": 0.87, "isotope": "17O", "quadrupole_coupling_size_MHz": 8.86, "highest_NQR_line_MHz": 2.4}, "O2": {"Vzz_1e21_V_per_m2": -13.4, "asymmetry": 0.91, "isotope": "17O", "quadrupole_coupling_size_MHz": 8.3, "highest_NQR_line_MHz": 2.23}, "N1": {"Vzz_1e21_V_per_m2": -1.26, "asymmetry": 0.04, "Vzz_axis": "towards a neighbouring N", "isotope": "14N", "quadrupole_coupling_size_MHz": 0.625, "highest_NQR_line_MHz": 0.475}, "N2": {"Vzz_1e21_V_per_m2": 5.39, "asymmetry": 0.1, "Vzz_axis": "towards a neighbouring N", "isotope": "14N", "quadrupole_coupling_size_MHz": 2.67, "highest_NQR_line_MHz": 2.06}, "N3": {"Vzz_1e21_V_per_m2": 2.69, "asymmetry": 0.88, "Vzz_axis": "towards a neighbouring N", "isotope": "14N", "quadrupole_coupling_size_MHz": 1.33, "highest_NQR_line_MHz": 1.29}, "N4": {"Vzz_1e21_V_per_m2": -1.31, "asymmetry": 0.11, "Vzz_axis": "towards a neighbouring N", "isotope": "14N", "quadrupole_coupling_size_MHz": 0.645, "highest_NQR_line_MHz": 0.502}, "N5": {"Vzz_1e21_V_per_m2": -2.68, "asymmetry": 0.94, "Vzz_axis": "at 89° to its shortest bond (to N)", "isotope": "14N", "quadrupole_coupling_size_MHz": 1.32, "highest_NQR_line_MHz": 1.3}, "N6": {"Vzz_1e21_V_per_m2": 2.68, "asymmetry": 0.99, "isotope": "14N", "quadrupole_coupling_size_MHz": 1.32, "highest_NQR_line_MHz": 1.32}, "N7": {"Vzz_1e21_V_per_m2": 5.47, "asymmetry": 0.15, "Vzz_axis": "towards a neighbouring N", "isotope": "14N", "quadrupole_coupling_size_MHz": 2.7, "highest_NQR_line_MHz": 2.13}, "N8": {"Vzz_1e21_V_per_m2": -1.23, "asymmetry": 0.22, "Vzz_axis": "towards a neighbouring N", "isotope": "14N", "quadrupole_coupling_size_MHz": 0.609, "highest_NQR_line_MHz": 0.491}, "N9": {"Vzz_1e21_V_per_m2": 4.61, "asymmetry": 0.15, "Vzz_axis": "towards a neighbouring N", "isotope": "14N", "quadrupole_coupling_size_MHz": 2.28, "highest_NQR_line_MHz": 1.8}, "N10": {"Vzz_1e21_V_per_m2": 5.64, "asymmetry": 0.19, "Vzz_axis": "towards a neighbouring N", "isotope": "14N", "quadrupole_coupling_size_MHz": 2.79, "highest_NQR_line_MHz": 2.22}, "N11": {"Vzz_1e21_V_per_m2": -1.18, "asymmetry": 0.15, "Vzz_axis": "towards a neighbouring N", "isotope": "14N", "quadrupole_coupling_size_MHz": 0.581, "highest_NQR_line_MHz": 0.458}, "N12": {"Vzz_1e21_V_per_m2": 3.97, "asymmetry": 0.51, "Vzz_axis": "towards a neighbouring N", "isotope": "14N", "quadrupole_coupling_size_MHz": 1.96, "highest_NQR_line_MHz": 1.72}, "N13": {"Vzz_1e21_V_per_m2": 5.21, "asymmetry": 0.07, "Vzz_axis": "towards a neighbouring N", "isotope": "14N", "quadrupole_coupling_size_MHz": 2.57, "highest_NQR_line_MHz": 1.98}, "N14": {"Vzz_1e21_V_per_m2": 3.36, "asymmetry": 0.61, "Vzz_axis": "towards a neighbouring N", "isotope": "14N", "quadrupole_coupling_size_MHz": 1.66, "highest_NQR_line_MHz": 1.5}, "N15": {"Vzz_1e21_V_per_m2": 5.34, "asymmetry": 0.15, "Vzz_axis": "towards a neighbouring N", "isotope": "14N", "quadrupole_coupling_size_MHz": 2.64, "highest_NQR_line_MHz": 2.08}, "N16": {"Vzz_1e21_V_per_m2": -1.13, "asymmetry": 0.21, "Vzz_axis": "towards a neighbouring N", "isotope": "14N", "quadrupole_coupling_size_MHz": 0.561, "highest_NQR_line_MHz": 0.45}, "N17": {"Vzz_1e21_V_per_m2": -1.14, "asymmetry": 0.05, "Vzz_axis": "towards a neighbouring N", "isotope": "14N", "quadrupole_coupling_size_MHz": 0.562, "highest_NQR_line_MHz": 0.43}, "N18": {"Vzz_1e21_V_per_m2": 3.26, "asymmetry": 0.66, "Vzz_axis": "towards a neighbouring N", "isotope": "14N", "quadrupole_coupling_size_MHz": 1.61, "highest_NQR_line_MHz": 1.48}, "H1": {"Vzz_1e21_V_per_m2": 3.76, "asymmetry": 0.11, "isotope": "2H", "quadrupole_coupling_size_MHz": 0.26, "highest_NQR_line_MHz": 0.202}, "H2": {"Vzz_1e21_V_per_m2": 3.76, "asymmetry": 0.11, "isotope": "2H", "quadrupole_coupling_size_MHz": 0.26, "highest_NQR_line_MHz": 0.202}, "H3": {"Vzz_1e21_V_per_m2": 4.04, "asymmetry": 0.1, "isotope": "2H", "quadrupole_coupling_size_MHz": 0.279, "highest_NQR_line_MHz": 0.217}, "H4": {"Vzz_1e21_V_per_m2": 3.63, "asymmetry": 0.12, "isotope": "2H", "quadrupole_coupling_size_MHz": 0.251, "highest_NQR_line_MHz": 0.195}}}, "ground_state": {"method": "r²SCAN", "program": "our DFT code", "energy_above_hull_meV_per_atom": 188, "magnetic_order": "antiferromagnetic", "kind_of_order_is_decided_in_this_method": false}, "notes_on_the_results": {"notes": ["By Löwdin's projections, N10's p orbital along the axis of Vzz holds 1.17 electrons, and the two across it 1.40 each on average; N2's p orbital along the axis of Vzz holds 1.17 electrons, and the two across it 1.40 each on average; N7's p orbital along the axis of Vzz holds 1.17 electrons, and the two across it 1.40 each on average. These counts move charge from anions to cations, so they compare only between sites with like neighbours, and to about 0.03 electron. In our tests such counts followed large changes of a gradient, but not always those of about 10%.", "Where the asymmetry is near 1, Vzz's sign and axis say little.", "The remaining notes are on the crystal's structure and ground state.", "The magnetic order is undecided, since the lowest states are too close to rank with confidence.", "The gap depends on the order: in r²SCAN and on the same k-points, another state, with a net moment of 2.0 μB per formula unit, has a gap that is 0.05 eV narrower.", "Without a U, the gap in r²SCAN of a compound with moments on an open d shell can be several times too narrow."]}, "run_times": {"this_property": ["Our DFT code, r²SCAN single point with electric field gradients (58 atoms, 54 k-points, spin-polarised): 4.3 min on 16 vCPUs (AMD EPYC).", "Our DFT code, r²SCAN single point (58 atoms, 54 k-points, spin-polarised): 5.4 min on 16 vCPUs (AMD EPYC).", "Together these used 2.6 vCPU-hours."]}}